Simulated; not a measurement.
{"formula": "Pd3VS4", "space_group": "P-43m", "property": "electric field gradients and quadrupole couplings", "method": {"name": "r²SCAN", "program": "dft", "known_error": "In our tests on 74 crystals, 83 quadrupole couplings of various elements lay typically 10% from the measured ones, and within 25% four times in five, though small ones can be far off."}, "notes": ["The gradients are for atoms at rest. Vzz is the tensor's principal value of largest size. A coupling is the size of eQVzz/h, for the isotope's tabulated quadrupole moment Q (Stone, IAEA, INDC(NDS)-0833, 2021)."], "values": {"sites": {"Pd": {"Vzz_1e21_V_per_m2": null}, "V": {"Vzz_1e21_V_per_m2": 0.0}, "S": {"Vzz_1e21_V_per_m2": -8.94, "asymmetry": 0.0, "Vzz_axis": "along ⟨111⟩ (towards a neighbouring V)", "isotope": "33S", "quadrupole_coupling_size_MHz": 15.0, "highest_NQR_line_MHz": 7.5}}}, "structure": {"cell": {"a": 5.658}, "sites": [["Pd", "3c", 0, 0.5, 0.5], ["V", "1b", 0.5, 0.5, 0.5], ["S", "4e", 0.2748, 0.2748, 0.2748]], "relaxed_in": "r²SCAN", "starting_structure": "a calculated one from the Alexandria database"}, "ground_state": {"method": "r²SCAN", "program": "dft", "energy_above_hull_meV_per_atom": 135, "magnetic_order": "none"}, "notes_on_the_results": {"notes": ["In 10²¹ V/m², Vzz comes out as −2.27 (asymmetry 0.00) at Pd. That isn't given as a value, since it's what is left of large parts that cancel, on which our codes have disagreed.", "Among the atoms of S, Vzz lies along 4 different directions.", "By Löwdin's projections, S's p orbital along the axis of Vzz holds 1.55 electrons, and the two across it 1.46 each on average. These counts move charge from anions to cations, so they compare only between sites with like neighbours, and to about 0.03 electron. In our tests an imbalance of under 0.2 electron followed the gradient poorly."]}, "run_times": {"this_property": ["r²SCAN single point with electric field gradients, 2 runs (8 atoms): 18 s (11×11×11 k-mesh) and 27 s (2,000 k-points) on 4 vCPUs (AMD EPYC).", "r²SCAN single point (8 atoms, 500 k-points): 14 s on 4 vCPUs (AMD EPYC).", "Together these used 3.9 vCPU-minutes."]}}